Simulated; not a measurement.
{"material": "amorphous As₃₅Te₅₃S₁₂", "nominal_atomic_percent": {"As": 35.0, "S": 12.0, "Te": 53.0}, "how_its_cells_were_made": "A learned potential (a NEP) cooled 6 melts of about 100 atoms (starting temperature 1200 K) at 0.7 K/ps, under 0.3 GPa, and another, PET-MAD, annealed them. VASP, in r²SCAN+rVV10 without spin, then relaxed each glass's atoms and volume at 0 K. The melts were cooled under a load, which was chosen to bring six trial glasses near their measured densities. So fast a quench leaves more disorder than a real glass has, and the composition may really crystallise or unmix.", "cell": "Number 2 of 6. One cell's values scatter about the glass's.", "atoms_in_the_cell": {"As": 36, "S": 12, "Te": 54}, "structure": {"method": "A learned potential's quench, last relaxed in r²SCAN+rVV10 by our DFT code.", "cubic_cell_side_angstrom": 14.788, "positions_angstrom": {"As": [[0.82, 1.95, 9.64], [0.97, 12.11, 7.32], [0.37, 2.85, 13.18], [9.88, 7.03, 7.39], [0.66, 10.58, 3.78], [8.99, 11.93, 5.45], [2.18, 9.94, 6.69], [11.49, 6.6, 13.91], [12.32, 1.77, 4.29], [8.54, 12.85, 1.6], [5.58, 13.12, 0.17], [8.72, 4.1, 10.04], [12.31, 10.21, 5.23], [2.79, 5.28, 2.98], [8.27, 1.54, 7.11], [5.39, 14.07, 2.43], [2.24, 5.36, 10.74], [5.14, 3.87, 4.94], [9.28, 3.51, 13.39], [4.97, 6.45, 2.66], [0.37, 0.79, 1.75], [2.91, 3.31, 9.53], [4.89, 7.96, 8.24], [13.13, 9.74, 12.34], [6.05, 1.64, 1.95], [13.84, 11.47, 8.84], [10.33, 4.38, 1.78], [14.28, 2.96, 7.76], [8.87, 3.66, 5.84], [8.4, 12.32, 12.36], [11.69, 6.95, 4.65], [10.7, 4.66, 7.24], [7.18, 10.23, 11.76], [10.04, 9.72, 2.08], [1.55, 10.61, 14.26], [6.73, 10.63, 8.25]], "S": [[8.75, 5.0, 0.27], [5.8, 1.85, 5.11], [7.42, 13.56, 3.42], [12.27, 4.98, 5.64], [7.63, 4.32, 12.02], [14.13, 11.17, 13.76], [8.54, 9.89, 9.27], [10.44, 11.96, 2.5], [13.88, 11.8, 4.97], [6.27, 4.72, 3.03], [3.02, 9.12, 8.67], [14.21, 3.0, 11.1]], "Te": [[7.0, 14.0, 10.88], [4.7, 6.34, 10.27], [2.35, 8.71, 12.49], [1.8, 1.94, 4.46], [4.22, 11.23, 5.6], [6.81, 2.57, 9.02], [13.67, 8.52, 6.84], [11.9, 7.89, 8.87], [6.34, 9.43, 14.16], [11.62, 13.94, 11.87], [10.93, 11.34, 7.12], [14.78, 0.35, 13.88], [4.73, 3.26, 13.34], [0.1, 9.6, 10.4], [1.66, 12.46, 2.26], [0.62, 6.1, 8.82], [7.4, 12.98, 7.25], [9.64, 0.48, 0.78], [1.66, 5.74, 0.66], [12.98, 3.72, 14.5], [8.31, 6.69, 9.47], [12.86, 14.61, 2.65], [3.76, 7.3, 14.46], [2.38, 13.28, 9.26], [1.32, 4.44, 6.66], [3.71, 2.61, 1.05], [13.74, 6.8, 2.92], [10.46, 10.32, 14.34], [5.27, 11.52, 10.43], [4.76, 7.6, 5.21], [9.5, 6.32, 3.34], [8.22, 9.42, 5.11], [14.12, 13.76, 10.08], [3.36, 1.6, 11.58], [4.44, 10.83, 0.91], [7.14, 1.35, 14.32], [6.9, 5.31, 6.41], [9.44, 0.89, 11.35], [14.51, 3.33, 2.08], [2.65, 12.33, 12.63], [10.6, 0.98, 8.28], [2.97, 13.72, 5.16], [10.27, 11.76, 10.58], [13.91, 7.37, 13.18], [13.9, 9.38, 1.97], [2.06, 7.35, 4.52], [11.22, 14.64, 5.8], [14.47, 0.95, 5.91], [11.25, 4.84, 11.98], [9.36, 2.24, 3.17], [3.23, 14.33, 14.42], [3.68, 0.28, 7.55], [9.78, 8.2, 12.71], [7.41, 9.75, 2.47]]}}, "density": {"method": "The volume that VASP's r²SCAN+rVV10 gave after the learned potential's quench.", "known_error": "It was about 4% under the measured density in 32 chalcogenide glasses and films.", "g_per_cm3": 5.12}, "thermal_conductivity": {"method": "Calculated by the harmonic theory of Allen and Feldman, in r²SCAN+rVV10 without spin, by our plane-wave PAW DFT code. That relaxed the cell's atoms again at its volume, to 0.003 eV/Å, and found its force constants by perturbation theory, at 300 eV and Γ. They were interpolated to 4×4×4 wavevectors. The long-ranged forces of the Born charges are left out in this cell, where the filled and empty levels at that k-point, which may be a defect's, lie within 0.5 eV, and the levels there are smeared by 0.05 eV. A mode's diffusivity sums its couplings to the others by the heat flux, and we gave that sum's delta function a Gaussian's standard deviation of 0.31 meV, which is four spacings of the lower half of the modes. The modes have Bose–Einstein statistics, and the structure is frozen at every temperature. Anharmonicity, the long free paths of sound waves, any electrons' heat and a film's interfaces are left out.", "known_error": "It usually reads low, and it failed its check on changes. For about 35 chalcogenide glasses and films at room temperature, it gave a median of about 0.75 of the measured value, and 0.6 to 1.15 for eight in ten. Most bulk selenides read about 0.7, as did Ge₂Sb₂Te₅, the best-measured film, while one laboratory's films and two Te-rich glasses mostly read high. It followed the changes among bulk Ge–Ga–Se glasses, but among like tellurides it did worse than assuming none. Other temperatures are unchecked, and many such glasses soften or crystallise below 600 K.", "at_300_k_w_per_m_k": 0.138, "along_x_y_and_z_at_300_k_w_per_m_k": [0.129, 0.132, 0.153], "by_temperature_w_per_m_k": {"100 K": 0.13, "150 K": 0.135, "200 K": 0.136, "250 K": 0.137, "300 K": 0.138, "400 K": 0.138, "500 K": 0.139, "600 K": 0.139}}, "run_times": ["r²SCAN+rVV10 relaxation, perturbation theory and Allen–Feldman sums in our DFT code (102 atoms): 2,904 s on 16 vCPUs (AMD EPYC)."]}